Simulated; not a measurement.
{"formula": "K10SrSn12", "space_group": "I-43m", "property": "Mössbauer parameters", "of": {"nucleus": "119Sn"}, "method": {"name": "r²SCAN", "program": "dft", "known_error": "In our tests its isomer shifts missed 27 measured ones by 0.12 mm/s on average, and its splittings were typically a quarter off, and too large for tin(II)."}, "notes": ["The parameters are for atoms at rest. Velocities are for the γ ray of 23.87 keV. The splitting has the sign of eQVzz, for the excited level's tabulated quadrupole moment Q of −132 mb (Stone, IAEA, INDC(NDS)-0833, 2021).", "The isomer shift is against CaSnO₃ or SnO₂, from the density at the nucleus by a straight line that is fitted to the measured shifts of 27 sites. How well it ranks similar crystals hasn't been tested.", "Spin–orbit coupling is left out, which can move the gradients at and beside Sn. In our tests it moved some heavy elements' by next to nothing, and Bi's in Bi₂Se₃ by over half.", "Where the asymmetry is near 1, the signs and Vzz's axis say little.", "The remaining notes are on the crystal's structure and ground state.", "The gap in r²SCAN is typically 20 to 30% too narrow, by our tests."], "structure": {"cell": {"a": 12.103}, "sites": [["K", "8c", 0.201, 0.201, 0.201], ["K", "12d", 0.25, 0.5, 0], ["Sr", "2a", 0, 0, 0], ["Sn", "24g", 0.0857, 0.0857, 0.7374]], "relaxed_in": "r²SCAN", "starting_structure": "a guess, made by putting other elements into another crystal's structure, and relaxing or resizing it with learned potentials"}, "values": {"sites": {"Sn": {"isomer_shift_mm_per_s": 2.27, "quadrupole_splitting_mm_per_s": 0.89, "Vzz_1e21_V_per_m2": -9.54, "asymmetry": 0.9, "Vzz_axis": "at 55° to its shortest bond (to Sn)"}}}, "ground_state": {"method": "r²SCAN", "program": "dft", "energy_above_hull_meV_per_atom": 0, "magnetic_order": "none"}, "notes_on_the_results": {"notes": ["By Löwdin's projections, Sn's valence shell holds 1.56 s and 2.99 p electrons, of which the p orbital along the axis of Vzz holds 1.13 electrons, and the two across it 0.93 each on average. These counts move charge from anions to cations, so they compare only between sites with like neighbours, and to about 0.03 electron. In our tests such counts followed large changes of a gradient, but not always those of about 10%. In a few test crystals an s electron was worth about +3.6 mm/s of shift, and a p electron −0.4."]}, "run_times": {"this_property": ["r²SCAN single point with electric field gradients (23 atoms, 4×4×4 k-mesh): 41 s on 4 vCPUs (Intel Xeon).", "r²SCAN single point (23 atoms, 4×4×4 k-mesh): 61 s on 4 vCPUs (Intel Xeon).", "Together these used 6.8 vCPU-minutes."]}}